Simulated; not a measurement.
{"material": "amorphous Y₂O₃", "defect": "Bi in place of Y", "method": "These results are calculated by density functional theory, in the hybrid HSE06 unless a key names another functional. The film is modelled by 6 periodic cells, with no surface, which were chosen from 12 for a low energy and a wide gap. First the learned potential PET-MAD-S 1.6 quenched them from the melt at about 600 K/ps, with springs to keep hot anions from pairing. r²SCAN then aged each by keeping whichever of over 100 local disturbances lowered it, and r²SCAN+rVV10 relaxed it to zero stress. Plain r²SCAN then relaxed its atoms once more. Each site is a random Y atom of a cell. The film only relaxes about the defect, and isn't melted or annealed with it, so an impurity that was there during growth may be bonded otherwise. Our plane-wave PAW DFT code relaxed each charge at fixed volume and spin, first in r²SCAN (500 eV) from distorted starts and from the neighbouring charges' structures, and then in HSE06 (450 eV) from the best of those, at the k-point (¼, ¼, ¼), with Γ too for the band edges. Spin–orbit coupling and zero-point motion are left out. Charged cells have Kumagai and Oba's correction, and vertical levels that of Gake et al., both in our own code, with the film's dielectric constants from perturbation theory in r²SCAN, at Γ in one to three of its cells.", "known_error": "In our tests, mostly on vacancies, H and main-group guests in oxides and nitrides, a site's thermodynamic level in HSE06 moved by 0.05 eV in VASP at the same structures (root mean square), by 0.2 in a cell four times as large, and by 0.2 with 60% more starts, which moved a mean of six sites by 0.1. Most hardly moved, and a few by 1 eV or more. Those starts moved HSE06's vertical levels by 0.4 eV, and formation energies in both HSE06 and r²SCAN by 0.2, apart from two sites in Si₃N₄. Where we compared them, HSE06's gaps of such cells lay from about 1.5 eV under measured ones (SiO₂ and AlN) to about 1 over (Nb₂O₅), so whether a level near an edge is in a real film's gap isn't settled.", "check_against_measurements": "In HSE06, eleven vertical levels in amorphous oxides were 0.9 eV from measured absorption, photoemission and detrapping energies (root mean square), which misses our bar of 0.6, though an absorption also has the attraction that these leave out. The error in a change was 1.2 eV, against 2.1 for predicting none. HSE06's thermodynamic levels in two silicate glasses failed against redox potentials in melts: under 80% of pairs were in order, and changes were worse than predicting none. A melt compensates each charge and these cells don't, and the errors follow the defect's charge, by about 1 eV for each unit.", "definitions": "A level is the Fermi level at which two relaxed charges are equal in energy, whatever barrier lies between them. A vertical level keeps the atoms of its first charge, and has no attraction between electron and hole. Each method's edges are its own highest filled and lowest empty levels of the same cell with nothing added. They can be tail states, and they and the film's own traps can lie on the miscoordinated atoms that a fast quench leaves. U is the level at which a charge gains an electron less that at which it loses one. It is given only at sites where every carrier is on or beside the defect, and the spin on the Bi changes in both steps with no bond between anions made or broken, so its mean needn't be the difference of the mean levels. A carrier counts as spread if under about half of it lies in a sphere of 15 atoms' volume. So small a cell can't hold a shallow, hydrogen-like state. A state with no unpaired electron is spin-restricted. Each method has its own state of each charge, which is the lowest that it found, except that one with a spread carrier has to be 0.7 eV lower to count, and one with a carrier trapped elsewhere 0.5 eV. Charges that weren't tried can be lower, as the film itself can trap further carriers. A bond is any contact within 0.45 Å of the covalent radii's sum that no third atom bridges at over 80°. Formation energies have the Fermi level at the method's own valence edge, and exchange atoms with rhombohedral Bi and hcp Y. They leave out what the glass itself gained, where undoing the defect shows a gain. If the Bi held all the change, its formal valence would be the charge plus 3. An atom's spin or share is that in its Voronoi cell.", "charges_tried": ["+2", "+1", "0", "−1"], "site": "1 of 6", "place_angstrom": [8.35, 4.93, 1.28], "bonds_of_the_Y_that_was_there_in_r2scan": "O at 2.13, O at 2.16, O at 2.23, O at 2.23, O at 2.60, O at 3.01 Å", "the_host_cells_atoms_by_number_of_bonds_in_r2scan": {"O": {"3": 5, "4": 50, "5": 8}, "Y": {"5": 7, "6": 25, "7": 10}}, "structure_before_relaxing_made_from_the_r2scan_host": {"lattice_angstrom": [[11.447, -0.63, -0.244], [-0.638, 11.466, -0.022], [-0.244, -0.023, 11.673]], "positions_angstrom": {"O1": [-1.3, 8.05, 9.41], "O2": [4.0, 6.81, 1.07], "O3": [8.8, 2.86, 5.85], "O4": [5.78, 7.63, 10.73], "O5": [1.81, 8.59, 10.9], "O6": [0.43, 0.44, 5.36], "O7": [6.65, 5.48, 5.06], "O8": [5.07, 10.52, 9.45], "O9": [8.83, 3.55, 8.6], "O10": [-0.7, 9.16, 1.56], "O11": [3.19, 5.46, 10.07], "O12": [2.24, 10.98, 5.9], "O13": [8.28, -0.29, 6.14], "O14": [6.26, 0.09, 3.66], "O15": [3.52, 0.38, 0.17], "O16": [0.03, 3.44, 5.48], "O17": [-0.06, -0.43, 8.0], "O18": [3.64, 8.21, 5.31], "O19": [1.57, 3.21, 3.0], "O20": [1.84, 8.87, 2.62], "O21": [0.8, 0.23, 2.47], "O22": [4.72, 2.77, 2.0], "O23": [3.01, 5.08, 6.77], "O24": [7.94, 8.95, 0.89], "O25": [8.37, 0.71, 9.54], "O26": [5.53, 4.9, 7.53], "O27": [2.99, 2.26, 8.83], "O28": [9.39, 0.52, 3.33], "O29": [6.64, 1.1, 11.92], "O30": [5.51, 8.12, 3.34], "O31": [0.7, 2.22, -0.08], "O32": [1.08, 6.11, 1.84], "O33": [-0.35, 8.97, 4.67], "O34": [5.81, 2.56, 5.43], "O35": [0.27, 5.18, 10.81], "O36": [4.89, 10.85, 6.35], "O37": [9.27, 5.97, 3.02], "O38": [9.59, -0.06, 0.45], "O39": [6.35, 5.49, 1.85], "O40": [11.61, 1.63, 8.48], "O41": [9.11, 3.28, -0.02], "O42": [0.09, 5.55, 8.01], "O43": [2.23, 10.83, 8.69], "O44": [5.15, 9.82, 0.6], "O45": [5.81, 1.82, 8.56], "O46": [5.98, 4.23, 10.79], "O47": [6.59, 8.0, 6.32], "O48": [10.36, 3.0, 2.43], "O49": [-0.21, 10.53, -0.76], "O50": [1.36, 8.22, 7.58], "O51": [3.91, 5.42, 4.12], "O52": [2.92, 2.34, 5.83], "O53": [8.22, 9.22, 4.02], "O54": [7.69, 6.01, 8.68], "O55": [8.14, 9.51, 9.65], "O56": [3.49, 0.3, 3.05], "O57": [7.76, 3.11, 3.06], "O58": [9.33, 6.18, -0.13], "O59": [0.42, 6.11, 4.71], "O60": [4.09, 7.62, 8.34], "O61": [9.28, 5.51, 5.91], "O62": [2.62, 3.92, 0.46], "O63": [9.37, 8.07, 6.42], "Y64": [1.16, 10.48, 4.11], "Y65": [1.22, 10.2, 0.86], "Y66": [7.77, 1.39, 4.68], "Y67": [0.34, 4.14, 1.16], "Y68": [1.62, 0.89, 7.28], "Y69": [4.86, 6.48, 6.02], "Y70": [3.28, 9.46, 7.07], "Y71": [6.36, 11.52, 7.91], "Y72": [11.13, 6.74, 6.16], "Y73": [5.57, 5.92, 9.46], "Y74": [9.8, 5.29, 9.64], "Y75": [4.41, 0.82, 4.96], "Y76": [7.59, 4.46, 6.9], "Y77": [2.62, 1.95, 1.62], "Y78": [1.99, 4.41, 4.89], "Y79": [5.32, 0.27, 1.66], "Y80": [4.69, 4.58, 0.61], "Y81": [-2.12, 10.66, 2.46], "Y82": [8.75, 1.7, 1.48], "Y83": [0.02, 1.93, 3.84], "Y84": [0.39, 9.52, 9.13], "Y85": [10.55, 3.02, 7.24], "Y86": [8.13, 7.09, 4.72], "Y87": [9.85, 4.14, 4.25], "Y88": [2.1, 6.53, 0.02], "Y89": [10.53, 0.22, 10.05], "Y90": [3.43, 7.42, 3.22], "Y91": [7.4, 2.61, 10.11], "Y92": [9.57, 10.1, 5.76], "Y93": [6.12, 7.79, 1.3], "Y94": [7.08, 10.56, -0.57], "Y95": [2.21, 6.3, 8.28], "Y96": [4.32, 3.16, 7.29], "Y97": [4.16, 0.7, 9.82], "Y98": [1.54, 3.42, 10.1], "Y99": [4.05, 8.82, 10.4], "Y100": [8.08, 8.0, 8.1], "Y101": [6.09, 9.63, 4.83], "Y102": [5.78, 4.07, 3.63], "Y103": [9.33, 8.27, 11.15], "Y104": [-0.12, 7.55, 2.96], "Bi105": [8.35, 4.93, 1.28]}}, "gap_in_hse06_ev": 5.4, "gap_in_r2scan_ev": 4.39, "levels": [{"charges": "+2/+1", "above_valence_edge_in_hse06_ev": 1.61, "below_conduction_edge_in_hse06_ev": 3.8, "above_valence_edge_in_r2scan_ev": 0.78}, {"charges": "+1/0", "above_valence_edge_in_hse06_ev": 1.39, "below_conduction_edge_in_hse06_ev": 4.02, "above_valence_edge_in_r2scan_ev": 0.7}, {"charges": "0/−1", "above_valence_edge_in_hse06_ev": 3.9, "below_conduction_edge_in_hse06_ev": 1.51, "above_valence_edge_in_r2scan_ev": 3.03}, {"charges": "+2/0", "above_valence_edge_in_hse06_ev": 1.5, "below_conduction_edge_in_hse06_ev": 3.91, "above_valence_edge_in_r2scan_ev": 0.74}], "vertical_levels": [{"from_charge": "+2", "to_charge": "+1", "above_valence_edge_in_hse06_ev": 3.51, "below_conduction_edge_in_hse06_ev": 1.89}, {"from_charge": "+1", "to_charge": "+2", "above_valence_edge_in_hse06_ev": 0.08, "below_conduction_edge_in_hse06_ev": 5.33}, {"from_charge": "+1", "to_charge": "0", "above_valence_edge_in_hse06_ev": 2.48, "below_conduction_edge_in_hse06_ev": 2.93}, {"from_charge": "0", "to_charge": "+1", "above_valence_edge_in_hse06_ev": 0.35, "below_conduction_edge_in_hse06_ev": 5.05}, {"from_charge": "−1", "to_charge": "0", "above_valence_edge_in_hse06_ev": 2.2, "below_conduction_edge_in_hse06_ev": 3.2}], "u_by_charge_in_hse06_ev": {"+1": -0.22, "0": 2.51}, "states_in_hse06": [{"charge": "+2", "unpaired_electrons": 0, "lowest_of_the_charges_tried_at_fermi_levels": "below 1.50 eV", "formation_energy_in_r2scan_ev": 4.89, "correction_included_in_hse06_ev": 0.4, "bonds_of_the_added_Bi": "O at 2.05, O at 2.07, O at 2.07, O at 2.11, O at 2.17, O at 2.24 Å", "other_minima": [{"uncorrected_energy_over_this_in_hse06_ev": 0.08, "unpaired_electrons": 0}], "unpaired_electrons_tried_in_either_method": [0], "starts": {"HSE06": 2, "r²SCAN": 12}, "largest_force_ev_per_angstrom": 0.023, "relaxed_positions_of_atoms_that_moved_over_0.15_angstrom": {"O1": [-1.32, 7.92, 9.58], "O2": [4.1, 6.69, 1.11], "O11": [3.15, 5.63, 10.19], "O13": [8.26, -0.13, 6.07], "O21": [0.94, 0.33, 2.47], "O27": [2.79, 2.29, 8.87], "O28": [9.5, 0.78, 3.02], "O29": [6.85, 1.08, 11.95], "O31": [-0.16, 2.6, -0.13], "O32": [1.45, 6.22, 2.04], "O34": [5.87, 2.55, 5.24], "O35": [0.28, 5.4, 11.1], "O38": [9.66, -0.29, 0.3], "O39": [6.53, 5.45, 1.59], "O40": [11.48, 1.45, 8.43], "O41": [8.68, 3.62, -0.14], "O42": [0.24, 5.0, 8.46], "O45": [5.65, 1.78, 8.47], "O46": [5.57, 4.03, 10.5], "O48": [10.24, 3.59, 2.13], "O57": [7.84, 3.41, 3.01], "O58": [9.41, 6.15, 0.21], "O62": [2.56, 3.55, 0.32], "Y66": [7.82, 1.46, 4.48], "Y67": [0.65, 4.3, 1.31], "Y72": [11.14, 6.88, 6.01], "Y74": [9.73, 5.15, 9.85], "Y77": [2.77, 1.88, 1.81], "Y79": [5.47, 0.27, 1.64], "Y80": [4.57, 4.48, 0.48], "Y82": [9.29, 1.7, 0.94], "Y85": [10.44, 2.88, 7.26], "Y88": [2.17, 6.74, 0.05], "Y89": [10.38, 0.03, 9.84], "Y91": [7.17, 2.59, 10.03], "Y96": [4.18, 3.21, 7.4], "Y97": [4.01, 0.73, 9.81], "Y98": [1.14, 3.46, 10.05], "Bi105": [8.49, 4.84, 1.51]}}, {"charge": "+1", "unpaired_electrons": 1, "carriers": "on or beside the defect", "formation_energy_in_r2scan_ev": 5.68, "correction_included_in_hse06_ev": 0.15, "bonds_of_the_added_Bi": "O at 2.06, O at 2.11, O at 2.14, O at 2.23 Å", "atoms_with_most_spin": [{"atom": "O41", "spin": 0.31, "from_the_added_atom_angstrom": 2.2, "bonds": "Bi at 2.23, Y at 2.28, Y at 2.30, Y at 2.89, Y at 2.97 Å"}, {"atom": "O39", "spin": 0.21, "from_the_added_atom_angstrom": 2.1, "bonds": "Bi at 2.11, Y at 2.34, Y at 2.41, Y at 2.50 Å"}, {"atom": "Bi105", "spin": 0.17}, {"atom": "O37", "spin": 0.12, "from_the_added_atom_angstrom": 2.1, "bonds": "Bi at 2.14, Y at 2.34, Y at 2.35, Y at 2.44 Å"}], "unpaired_electrons_tried_in_either_method": [1], "starts": {"HSE06": 1, "r²SCAN": 18}, "largest_force_ev_per_angstrom": 0.039}, {"charge": "0", "unpaired_electrons": 0, "carriers": "on or beside the defect", "lowest_of_the_charges_tried_at_fermi_levels": "above 1.50 eV and below 3.90 eV", "formation_energy_in_r2scan_ev": 6.37, "bonds_of_the_added_Bi": "O at 2.10, O at 2.17, O at 2.20, O at 2.59 Å", "unpaired_electrons_tried_in_either_method": [0, 2], "starts": {"HSE06": 2, "r²SCAN": 18}, "largest_force_ev_per_angstrom": 0.016, "relaxed_positions_of_atoms_that_moved_over_0.15_angstrom": {"O4": [5.65, 7.54, 10.79], "O32": [0.89, 6.11, 1.73], "O41": [9.39, 3.08, -0.17], "Y89": [10.54, 0.35, 10.18]}}, {"charge": "−1", "unpaired_electrons": 1, "carriers": "on or beside the defect", "lowest_of_the_charges_tried_at_fermi_levels": "above 3.90 eV", "formation_energy_in_r2scan_ev": 9.41, "correction_included_in_hse06_ev": 0.01, "bonds_of_the_added_Bi": "O at 2.21, O at 2.21, O at 2.31 Å", "atoms_with_most_spin": [{"atom": "Bi105", "spin": 0.51}], "unpaired_electrons_tried_in_either_method": [1], "starts": {"HSE06": 1, "r²SCAN": 20}, "largest_force_ev_per_angstrom": 0.031, "relaxed_positions_of_atoms_that_moved_over_0.15_angstrom": {"O17": [0.02, -0.51, 7.85], "O35": [0.42, 5.17, 10.6], "O39": [6.16, 5.49, 2.03], "O41": [9.51, 2.97, -0.24], "O57": [7.75, 3.03, 3.25], "O58": [9.87, 6.14, -0.15], "Y67": [0.18, 4.17, 1.01], "Y74": [9.95, 5.33, 9.5], "Y82": [8.73, 1.86, 1.52], "Y89": [10.52, 0.41, 10.26], "Bi105": [8.27, 5.29, 1.11]}}]}